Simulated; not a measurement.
{"formula": "Sr3La2UAs6", "space_group": "C2/m", "property": "Bader charges", "method": {"name": "r²SCAN+rVV10, with Bader's analysis of the density", "program": "our DFT code", "known_error": "In our tests on over 100 crystals, our DFT code's and VASP's mean charges of an element differed by 0.01 e in the median, and by about 0.3 e at most, in perchlorates, where our DFT code's match a calculation with all the electrons."}, "notes": ["A Bader charge is not an oxidation state: in a salt it's usually smaller, and in an alloy it also counts how the atoms share the space.", "Our own script averages the atoms' charges, and gives any maximum of the density on a bond between two like atoms of a non-metal or metalloid to those atoms.", "The values leave out spin–orbit coupling.", "The remaining notes are on the crystal's structure and ground state.", "With spin–orbit coupling a gap in r²SCAN+rVV10 is usually too narrow, so it needn't be nearer the real one than the gap without."], "caution": "The crystal's structure or ground state is in some doubt; see the notes after the results.", "structure": {"cell": {"a": 7.52, "b": 13.011, "c": 7.545, "beta": 109.52}, "sites": [["Sr", "2a", 0, 0, 0], ["Sr", "4g", 0, 0.3291, 0], ["La", "4h", 0, 0.166, 0.5], ["U", "2d", 0, 0.5, 0.5], ["As", "4i", 0.2686, 0, 0.7218], ["As", "8j", 0.2284, 0.3459, 0.7238]], "relaxed_in": "r²SCAN+rVV10", "starting_structure": "a calculated one from the Alexandria database"}, "values": {"mean_charges_e": {"Sr": 1.43, "La": 1.67, "U": 1.76, "As": -1.56}, "mean_basin_volumes_Å3": {"Sr": 20.1, "La": 22.8, "U": 20.7, "As": 36.9}}, "ground_state": {"method": "r²SCAN+rVV10", "program": "our DFT code", "energy_above_hull_meV_per_atom": 40, "magnetic_order": "none"}, "notes_on_the_results": {"notes": ["The remaining notes are on the crystal's structure and ground state.", "At its size, the gap in r²SCAN+rVV10 is typically 20 to 40% too narrow, by our tests, and can be under half the real one."]}, "run_times": {"this_property": ["Our DFT code, r²SCAN+rVV10 single point with Bader charges (12 atoms, 5×5×5 k-mesh): 46 s on 16 vCPUs (Intel Xeon)."]}}